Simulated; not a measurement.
{"formula": "Hf6AuSn2", "space_group": "P-62m", "property": "orbital make-up of the electronic states", "method": {"name": "r²SCAN, with Löwdin's projections of the states", "program": "our DFT code", "known_error": "In our tests on 61 crystals, our DFT code and VASP agreed within 0.05 eV on a centre and 1 point on a share nine times in ten, but another choice of orbitals often changes a share by 10 to 60% of itself, and typically moves a centre by 0.1 eV, or by 0.3 for an early metal's d and 0.7 for a metal's p."}, "notes": ["Our DFT code projects the states on free atoms' orbitals, made orthogonal by Löwdin's method, and our own script averages over energy, so counts and shares are approximate.", "A shell's centre is the mean energy of the middle 80% of its filled states, over all its element's atoms, and its marks are the means around their 10% and 90% points. Its count includes its share of the bonds, so a formally empty shell has one too.", "Energies are from the Fermi level, and states are counted down to −12 eV, or −17 for Hf 5d, Sn 5s and Sn 5p. A shell may have gaps between its marks, so its centre is a mean and needn't be a level. Weight in a distant band can pull a mark far out, and the centre too.", "Densities of states are of both spins, and are converged to about 5%, except beside narrow peaks and in dips. Those at the Fermi level are averaged over about 0.1 eV, so beside a steep edge they take in its tail.", "The rest of the states lies in shells that aren't named, such as most elements' outer s, or in no orbital, as between the atoms. Most metals' empty p shells aren't projected on, so their neighbours' counts and shares take in part of that weight.", "These states are calculated without spin–orbit coupling, which would split Au 5d, Hf 5d and Sn 5p."], "structure": {"cell": {"a": 7.858, "c": 3.625}, "sites": [["Hf", "3f", 0.3993, 0, 0], ["Hf", "3g", 0.7403, 0, 0.5], ["Au", "1a", 0, 0, 0], ["Sn", "2d", "1/3", "2/3", 0.5]], "relaxed_in": "r²SCAN", "starting_structure": "a calculated one from the Alexandria database"}, "values": {"filled_shells": {"Hf 5d": {"electrons_per_atom": 3.1, "centre_eV": -1.73, "lower_mark_eV": -5.5, "upper_mark_eV": -0.3}, "Au 5d": {"electrons_per_atom": 9.3, "centre_eV": -6.09, "lower_mark_eV": -6.4, "upper_mark_eV": -5.3}, "Sn 5s": {"electrons_per_atom": 1.3, "centre_eV": -8.11, "lower_mark_eV": -9.3, "upper_mark_eV": -4.7}, "Sn 5p": {"electrons_per_atom": 3.0, "centre_eV": -2.98, "lower_mark_eV": -5.1, "upper_mark_eV": -1.0}}, "states_at_the_fermi_level_per_eV_per_atom": 0.6, "mean_states_per_eV_per_atom_in_ranges_from_the_fermi_level": {"−1.5 to 0 eV": 0.96, "−0.3 to 0 eV": 0.7, "0 to 0.3 eV": 0.55, "0 to 1.5 eV": 0.66}, "shares_at_the_fermi_level_percent": {"Hf 5d": 85, "Sn 5p": 6, "Au 5d": 2, "the rest": 7}, "states_at_the_fermi_level_per_eV_per_atom_of_its_element": {"Hf 5d": 0.76, "Au 5d": 0.1, "Sn 5s": 0.006, "Sn 5p": 0.16}}, "ground_state": {"method": "r²SCAN", "program": "our DFT code", "energy_above_hull_meV_per_atom": 17, "magnetic_order": "none"}, "notes_on_the_results": {"notes": ["Within 1.5 eV of the Fermi level the density of states, per eV and atom and averaged over about 0.1 eV, is highest (1.50) at −0.90 eV. It stays above half of that from −1.03 to −0.23 eV. Within 1.5 eV of the Fermi level it is lowest (0.44) at −1.10 eV."]}, "run_times": {"this_property": ["Our DFT code, r²SCAN single point with density of states (9 atoms, 250 k-points, 1,800-point k-mesh for the density of states): 70 s on 16 vCPUs (Intel Xeon)."]}}